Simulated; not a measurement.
{"formula": "Sr6BiSb2P", "space_group": "P2_1/c", "property": "Bader charges", "method": {"name": "r²SCAN+rVV10, with Bader's analysis of the density", "program": "our DFT code", "known_error": "In our tests on over 100 crystals, our DFT code's and VASP's mean charges of an element differed by 0.01 e in the median, and by about 0.3 e at most, in perchlorates, where our DFT code's match a calculation with all the electrons."}, "notes": ["A Bader charge is not an oxidation state: in a salt it's usually smaller, and in an alloy it also counts how the atoms share the space.", "Our own script averages the atoms' charges, and gives any maximum of the density on a bond between two like atoms of a non-metal or metalloid to those atoms.", "The values leave out spin–orbit coupling.", "The remaining notes are on the crystal's structure and ground state.", "Without spin–orbit coupling, the gap in r²SCAN+rVV10 of a compound of Pb, Bi or Po can be far wider than the real one, as it is in PbTe and Bi₂Te₃.", "With spin–orbit coupling a gap in r²SCAN+rVV10 is usually too narrow, so it needn't be nearer the real one than the gap without."], "values": {"mean_charges_e": {"Sr": 1.39, "Bi": -2.03, "Sb": -2.1, "P": -2.13}, "mean_basin_volumes_Å3": {"Sr": 23.9, "Bi": 63.6, "Sb": 68.2, "P": 47.0}}, "structure": {"cell": {"a": 8.002, "b": 8.583, "c": 13.835, "beta": 124.78}, "sites": [["Sr", "4e", 0.1321, 0.178, 0.4358], ["Sr", "4e", 0.25, 0.7016, 0.4243], ["Sr", "4e", 0.4055, 0.0726, 0.2612], ["Bi", "2a", 0, 0, 0], ["Sb", "4e", 0.2207, 0.0779, 0.7463], ["P", "2d", 0.5, 0, 0.5]], "relaxed_in": "r²SCAN+rVV10", "starting_structure": "a calculated one from the Alexandria database"}, "ground_state": {"method": "r²SCAN+rVV10", "program": "our DFT code", "energy_above_hull_meV_per_atom": 70, "magnetic_order": "none"}, "run_times": {"this_property": ["Our DFT code, r²SCAN+rVV10 single point with Bader charges (20 atoms, 60 k-points): 28 s on 16 vCPUs (AMD EPYC)."]}}